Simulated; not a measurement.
{"series": "A film of a polar (Pca2₁) fluorite-type crystal (001), 8 cation planes thick, at the polar bulk's lattice, between Al(111) electrodes", "what_changes": "the film", "about": "These values are gathered from the members' own records, and the series may have further members that aren't given here. A pair of members is compared in the methods that have both. The methods disagree on it if two put it in opposite orders, each by more than any stated margin, and it's otherwise too close to tell if one is within that margin. Signs are counted likewise. A percentage is null where the mean size is within the margin. Agreement between methods doesn't show that they're right.", "quantities": [{"quantity": "the electron barrier with the polarisation pointing away from the electrode, where HSE06 was also run in the whole stack, in eV", "methods_and_checks": ["Each is a shorted, periodic stack at 0 K, relaxed in r²SCAN+rVV10 in VASP from one domain, with interfaces that the learned potential PET-MAD proposed. The other methods are single points on that structure. The electrodes are strained onto the film, by amounts and in cells that can differ between members. An alloy is one ordered arrangement. A stack with an electrode of pure Fe, Co or Ni has collinear spin, and any other has no spin, even if it's magnetic. A barrier is the distance from the Fermi level to the film's band edge, extrapolated to its outermost cations along the straight line of the electrostatic potential at its middle's atoms, whose slope is the field. In a polar (001) fluorite that line is fitted with a tail from each face, which falls to 31% a plane, so its field is the one that the middle would have without the faces' distortions. The values with HSE06's edges are r²SCAN+rVV10's, moved by HSE06's shift of the edge in the film's bulk, so for one bulk their changes are r²SCAN+rVV10's own. These ideal interfaces miss our marks against measured ones, which are rough, oxidised and full of defects. Our 52 barriers with HSE06's edges are a mean of 0.6 eV (28%) off, counting three that we couldn't calculate as wholly wrong, and their changes between electrodes 0.47 eV (94%), with 71% of signs right. In GaN the Fermi level always came out too near the valence band, by up to 1.2 eV. In our own tests, HSE06 in the whole stack differed from its edges alone by a mean of 0.15 eV, and by up to 0.7 (25%). An electrode twice as thick moved two stacks' barriers by up to 0.07 eV (3%), and Quantum ESPRESSO matched VASP's PBEsol barriers to a mean of 0.01 eV (under 1%). Faces of nearly the same energy can have very different barriers, and the search can miss a lower one. Between HfO₂, Hf₀.₅Zr₀.₅O₂ and ZrO₂ on one electrode, beyond the usual shift between those films, 30% of the barriers differed by over 0.25 eV (14% of their mean), and the worst by 2.5 eV, which can reverse the change on switching. So such a difference may come from the face that was found, and not from the film or electrode."], "members": [{"member": "HfO₂", "note": "Its cell has 26 Å², with an electrode strained by up to 7%.", "HSE06's edges on r²SCAN+rVV10's line-up": 2.15, "HSE06 in the whole stack": 2.04}, {"member": "Hf₀.₅Zr₀.₅O₂", "note": "Its cell has 26 Å², with an electrode strained by up to 7%.", "HSE06's edges on r²SCAN+rVV10's line-up": 1.83, "HSE06 in the whole stack": 1.73}, {"member": "ZrO₂", "note": "Its cell has 27 Å², with an electrode strained by up to 6%.", "HSE06's edges on r²SCAN+rVV10's line-up": 1.73, "HSE06 in the whole stack": 1.65}], "agreement": {"margin": 0.05, "HSE06 in the whole stack against HSE06's edges on r²SCAN+rVV10's line-up": {"on_each_member's_sign": {"agree": 3, "disagree": 0}, "on_each_pair's_order": {"agree": 3, "disagree": 0}, "mean_difference": -0.0967, "mean_absolute_difference_as_percent_of_the_mean_size": 5.1, "mean_absolute_difference_in_changes_between_members_as_percent_of_their_mean_size": 7.1}}}, {"quantity": "the electron barrier with the polarisation pointing towards the electrode, where HSE06 was also run in the whole stack, in eV", "methods_and_checks": ["Each is a shorted, periodic stack at 0 K, relaxed in r²SCAN+rVV10 in VASP from one domain, with interfaces that the learned potential PET-MAD proposed. The other methods are single points on that structure. The electrodes are strained onto the film, by amounts and in cells that can differ between members. An alloy is one ordered arrangement. A stack with an electrode of pure Fe, Co or Ni has collinear spin, and any other has no spin, even if it's magnetic. A barrier is the distance from the Fermi level to the film's band edge, extrapolated to its outermost cations along the straight line of the electrostatic potential at its middle's atoms, whose slope is the field. In a polar (001) fluorite that line is fitted with a tail from each face, which falls to 31% a plane, so its field is the one that the middle would have without the faces' distortions. The values with HSE06's edges are r²SCAN+rVV10's, moved by HSE06's shift of the edge in the film's bulk, so for one bulk their changes are r²SCAN+rVV10's own. These ideal interfaces miss our marks against measured ones, which are rough, oxidised and full of defects. Our 52 barriers with HSE06's edges are a mean of 0.6 eV (28%) off, counting three that we couldn't calculate as wholly wrong, and their changes between electrodes 0.47 eV (94%), with 71% of signs right. In GaN the Fermi level always came out too near the valence band, by up to 1.2 eV. In our own tests, HSE06 in the whole stack differed from its edges alone by a mean of 0.15 eV, and by up to 0.7 (25%). An electrode twice as thick moved two stacks' barriers by up to 0.07 eV (3%), and Quantum ESPRESSO matched VASP's PBEsol barriers to a mean of 0.01 eV (under 1%). Faces of nearly the same energy can have very different barriers, and the search can miss a lower one. Between HfO₂, Hf₀.₅Zr₀.₅O₂ and ZrO₂ on one electrode, beyond the usual shift between those films, 30% of the barriers differed by over 0.25 eV (14% of their mean), and the worst by 2.5 eV, which can reverse the change on switching. So such a difference may come from the face that was found, and not from the film or electrode."], "members": [{"member": "HfO₂", "note": "Its cell has 26 Å², with an electrode strained by up to 7%.", "HSE06's edges on r²SCAN+rVV10's line-up": 2.35, "HSE06 in the whole stack": 2.26}, {"member": "Hf₀.₅Zr₀.₅O₂", "note": "Its cell has 26 Å², with an electrode strained by up to 7%.", "HSE06's edges on r²SCAN+rVV10's line-up": 2.02, "HSE06 in the whole stack": 1.91}, {"member": "ZrO₂", "note": "Its cell has 27 Å², with an electrode strained by up to 6%.", "HSE06's edges on r²SCAN+rVV10's line-up": 1.96, "HSE06 in the whole stack": 1.91}], "agreement": {"margin": 0.05, "HSE06 in the whole stack against HSE06's edges on r²SCAN+rVV10's line-up": {"on_each_member's_sign": {"agree": 3, "disagree": 0}, "on_each_pair's_order": {"agree": 2, "disagree": 0, "too_close_to_tell": 1}, "mean_difference": -0.0833, "mean_absolute_difference_as_percent_of_the_mean_size": 3.9, "mean_absolute_difference_in_changes_between_members_as_percent_of_their_mean_size": 15.4}}}, {"quantity": "the electron barrier at the top electrode, with the polarisation pointing towards it, with HSE06's band edges, in eV", "methods_and_checks": ["Each is a shorted, periodic stack at 0 K, relaxed in r²SCAN+rVV10 in VASP from one domain, with interfaces that the learned potential PET-MAD proposed. The other methods are single points on that structure. The electrodes are strained onto the film, by amounts and in cells that can differ between members. An alloy is one ordered arrangement. A stack with an electrode of pure Fe, Co or Ni has collinear spin, and any other has no spin, even if it's magnetic. A barrier is the distance from the Fermi level to the film's band edge, extrapolated to its outermost cations along the straight line of the electrostatic potential at its middle's atoms, whose slope is the field. In a polar (001) fluorite that line is fitted with a tail from each face, which falls to 31% a plane, so its field is the one that the middle would have without the faces' distortions. The values with HSE06's edges are r²SCAN+rVV10's, moved by HSE06's shift of the edge in the film's bulk, so for one bulk their changes are r²SCAN+rVV10's own. These ideal interfaces miss our marks against measured ones, which are rough, oxidised and full of defects. Our 52 barriers with HSE06's edges are a mean of 0.6 eV (28%) off, counting three that we couldn't calculate as wholly wrong, and their changes between electrodes 0.47 eV (94%), with 71% of signs right. In GaN the Fermi level always came out too near the valence band, by up to 1.2 eV. In our own tests, HSE06 in the whole stack differed from its edges alone by a mean of 0.15 eV, and by up to 0.7 (25%). An electrode twice as thick moved two stacks' barriers by up to 0.07 eV (3%), and Quantum ESPRESSO matched VASP's PBEsol barriers to a mean of 0.01 eV (under 1%). Faces of nearly the same energy can have very different barriers, and the search can miss a lower one. Between HfO₂, Hf₀.₅Zr₀.₅O₂ and ZrO₂ on one electrode, beyond the usual shift between those films, 30% of the barriers differed by over 0.25 eV (14% of their mean), and the worst by 2.5 eV, which can reverse the change on switching. So such a difference may come from the face that was found, and not from the film or electrode."], "members": [{"member": "HfO₂", "note": "Its cell has 26 Å², with an electrode strained by up to 7%.", "HSE06's edges on r²SCAN+rVV10's line-up": 2.35}, {"member": "Hf₀.₅Zr₀.₅O₂", "note": "Its cell has 26 Å², with an electrode strained by up to 7%.", "HSE06's edges on r²SCAN+rVV10's line-up": 2.02}, {"member": "ZrO₂", "note": "Its cell has 27 Å², with an electrode strained by up to 6%.", "HSE06's edges on r²SCAN+rVV10's line-up": 1.96}]}, {"quantity": "the electron barrier at the top electrode, with the polarisation pointing towards it, in eV", "methods_and_checks": ["Each is a shorted, periodic stack at 0 K, relaxed in r²SCAN+rVV10 in VASP from one domain, with interfaces that the learned potential PET-MAD proposed. The other methods are single points on that structure. The electrodes are strained onto the film, by amounts and in cells that can differ between members. An alloy is one ordered arrangement. A stack with an electrode of pure Fe, Co or Ni has collinear spin, and any other has no spin, even if it's magnetic. A barrier is the distance from the Fermi level to the film's band edge, extrapolated to its outermost cations along the straight line of the electrostatic potential at its middle's atoms, whose slope is the field. In a polar (001) fluorite that line is fitted with a tail from each face, which falls to 31% a plane, so its field is the one that the middle would have without the faces' distortions. These ideal interfaces miss our marks against measured ones, which are rough, oxidised and full of defects. Our 52 barriers with HSE06's edges are a mean of 0.6 eV (28%) off, counting three that we couldn't calculate as wholly wrong, and their changes between electrodes 0.47 eV (94%), with 71% of signs right. In GaN the Fermi level always came out too near the valence band, by up to 1.2 eV. In our own tests, HSE06 in the whole stack differed from its edges alone by a mean of 0.15 eV, and by up to 0.7 (25%). An electrode twice as thick moved two stacks' barriers by up to 0.07 eV (3%), and Quantum ESPRESSO matched VASP's PBEsol barriers to a mean of 0.01 eV (under 1%). Faces of nearly the same energy can have very different barriers, and the search can miss a lower one. Between HfO₂, Hf₀.₅Zr₀.₅O₂ and ZrO₂ on one electrode, beyond the usual shift between those films, 30% of the barriers differed by over 0.25 eV (14% of their mean), and the worst by 2.5 eV, which can reverse the change on switching. So such a difference may come from the face that was found, and not from the film or electrode."], "members": [{"member": "HfO₂", "note": "Its cell has 26 Å², with an electrode strained by up to 7%.", "r²SCAN+rVV10": 1.93, "PBEsol": 1.67, "LDA": 1.58, "RPBE": 1.79, "TASK": 2.41}, {"member": "Hf₀.₅Zr₀.₅O₂", "note": "Its cell has 26 Å², with an electrode strained by up to 7%.", "r²SCAN+rVV10": 1.6, "PBEsol": 1.36, "LDA": 1.31, "RPBE": 1.43, "TASK": 1.93}, {"member": "ZrO₂", "note": "Its cell has 27 Å², with an electrode strained by up to 6%.", "r²SCAN+rVV10": 1.55, "PBEsol": 1.32, "LDA": 1.28, "RPBE": 1.39, "TASK": 1.87}], "agreement": {"margin": 0.05, "all methods": {"on_each_member's_sign": {"agree": 3, "disagree": 0}, "on_each_pair's_order": {"agree": 2, "disagree": 0, "too_close_to_tell": 1}}, "PBEsol against r²SCAN+rVV10": {"on_each_member's_sign": {"agree": 3, "disagree": 0}, "on_each_pair's_order": {"agree": 2, "disagree": 0, "too_close_to_tell": 1}, "mean_difference": -0.243, "mean_absolute_difference_as_percent_of_the_mean_size": 14.4, "mean_absolute_difference_in_changes_between_members_as_percent_of_their_mean_size": 7.9}, "LDA against r²SCAN+rVV10": {"on_each_member's_sign": {"agree": 3, "disagree": 0}, "on_each_pair's_order": {"agree": 2, "disagree": 0, "too_close_to_tell": 1}, "mean_difference": -0.303, "mean_absolute_difference_as_percent_of_the_mean_size": 17.9, "mean_absolute_difference_in_changes_between_members_as_percent_of_their_mean_size": 21.1}, "RPBE against r²SCAN+rVV10": {"on_each_member's_sign": {"agree": 3, "disagree": 0}, "on_each_pair's_order": {"agree": 2, "disagree": 0, "too_close_to_tell": 1}, "mean_difference": -0.157, "mean_absolute_difference_as_percent_of_the_mean_size": 9.3, "mean_absolute_difference_in_changes_between_members_as_percent_of_their_mean_size": 7.9}, "TASK against r²SCAN+rVV10": {"on_each_member's_sign": {"agree": 3, "disagree": 0}, "on_each_pair's_order": {"agree": 2, "disagree": 0, "too_close_to_tell": 1}, "mean_difference": 0.377, "mean_absolute_difference_as_percent_of_the_mean_size": 22.2, "mean_absolute_difference_in_changes_between_members_as_percent_of_their_mean_size": 42.1}}}, {"quantity": "the electron barrier at the top electrode, with the polarisation pointing away from it, with HSE06's band edges, in eV", "methods_and_checks": ["Each is a shorted, periodic stack at 0 K, relaxed in r²SCAN+rVV10 in VASP from one domain, with interfaces that the learned potential PET-MAD proposed. The other methods are single points on that structure. The electrodes are strained onto the film, by amounts and in cells that can differ between members. An alloy is one ordered arrangement. A stack with an electrode of pure Fe, Co or Ni has collinear spin, and any other has no spin, even if it's magnetic. A barrier is the distance from the Fermi level to the film's band edge, extrapolated to its outermost cations along the straight line of the electrostatic potential at its middle's atoms, whose slope is the field. In a polar (001) fluorite that line is fitted with a tail from each face, which falls to 31% a plane, so its field is the one that the middle would have without the faces' distortions. The values with HSE06's edges are r²SCAN+rVV10's, moved by HSE06's shift of the edge in the film's bulk, so for one bulk their changes are r²SCAN+rVV10's own. These ideal interfaces miss our marks against measured ones, which are rough, oxidised and full of defects. Our 52 barriers with HSE06's edges are a mean of 0.6 eV (28%) off, counting three that we couldn't calculate as wholly wrong, and their changes between electrodes 0.47 eV (94%), with 71% of signs right. In GaN the Fermi level always came out too near the valence band, by up to 1.2 eV. In our own tests, HSE06 in the whole stack differed from its edges alone by a mean of 0.15 eV, and by up to 0.7 (25%). An electrode twice as thick moved two stacks' barriers by up to 0.07 eV (3%), and Quantum ESPRESSO matched VASP's PBEsol barriers to a mean of 0.01 eV (under 1%). Faces of nearly the same energy can have very different barriers, and the search can miss a lower one. Between HfO₂, Hf₀.₅Zr₀.₅O₂ and ZrO₂ on one electrode, beyond the usual shift between those films, 30% of the barriers differed by over 0.25 eV (14% of their mean), and the worst by 2.5 eV, which can reverse the change on switching. So such a difference may come from the face that was found, and not from the film or electrode."], "members": [{"member": "HfO₂", "note": "Its cell has 26 Å², with an electrode strained by up to 7%.", "HSE06's edges on r²SCAN+rVV10's line-up": 2.15}, {"member": "Hf₀.₅Zr₀.₅O₂", "note": "Its cell has 26 Å², with an electrode strained by up to 7%.", "HSE06's edges on r²SCAN+rVV10's line-up": 1.83}, {"member": "ZrO₂", "note": "Its cell has 27 Å², with an electrode strained by up to 6%.", "HSE06's edges on r²SCAN+rVV10's line-up": 1.73}]}, {"quantity": "the electron barrier at the top electrode, with the polarisation pointing away from it, in eV", "methods_and_checks": ["Each is a shorted, periodic stack at 0 K, relaxed in r²SCAN+rVV10 in VASP from one domain, with interfaces that the learned potential PET-MAD proposed. The other methods are single points on that structure. The electrodes are strained onto the film, by amounts and in cells that can differ between members. An alloy is one ordered arrangement. A stack with an electrode of pure Fe, Co or Ni has collinear spin, and any other has no spin, even if it's magnetic. A barrier is the distance from the Fermi level to the film's band edge, extrapolated to its outermost cations along the straight line of the electrostatic potential at its middle's atoms, whose slope is the field. In a polar (001) fluorite that line is fitted with a tail from each face, which falls to 31% a plane, so its field is the one that the middle would have without the faces' distortions. These ideal interfaces miss our marks against measured ones, which are rough, oxidised and full of defects. Our 52 barriers with HSE06's edges are a mean of 0.6 eV (28%) off, counting three that we couldn't calculate as wholly wrong, and their changes between electrodes 0.47 eV (94%), with 71% of signs right. In GaN the Fermi level always came out too near the valence band, by up to 1.2 eV. In our own tests, HSE06 in the whole stack differed from its edges alone by a mean of 0.15 eV, and by up to 0.7 (25%). An electrode twice as thick moved two stacks' barriers by up to 0.07 eV (3%), and Quantum ESPRESSO matched VASP's PBEsol barriers to a mean of 0.01 eV (under 1%). Faces of nearly the same energy can have very different barriers, and the search can miss a lower one. Between HfO₂, Hf₀.₅Zr₀.₅O₂ and ZrO₂ on one electrode, beyond the usual shift between those films, 30% of the barriers differed by over 0.25 eV (14% of their mean), and the worst by 2.5 eV, which can reverse the change on switching. So such a difference may come from the face that was found, and not from the film or electrode."], "members": [{"member": "HfO₂", "note": "Its cell has 26 Å², with an electrode strained by up to 7%.", "r²SCAN+rVV10": 1.73, "PBEsol": 1.47, "LDA": 1.36, "RPBE": 1.61, "TASK": 2.13}, {"member": "Hf₀.₅Zr₀.₅O₂", "note": "Its cell has 26 Å², with an electrode strained by up to 7%.", "r²SCAN+rVV10": 1.41, "PBEsol": 1.18, "LDA": 1.1, "RPBE": 1.25, "TASK": 1.68}, {"member": "ZrO₂", "note": "Its cell has 27 Å², with an electrode strained by up to 6%.", "r²SCAN+rVV10": 1.32, "PBEsol": 1.1, "LDA": 1.03, "RPBE": 1.16, "TASK": 1.57}], "agreement": {"margin": 0.05, "all methods": {"on_each_member's_sign": {"agree": 3, "disagree": 0}, "on_each_pair's_order": {"agree": 3, "disagree": 0}}, "PBEsol against r²SCAN+rVV10": {"on_each_member's_sign": {"agree": 3, "disagree": 0}, "on_each_pair's_order": {"agree": 3, "disagree": 0}, "mean_difference": -0.237, "mean_absolute_difference_as_percent_of_the_mean_size": 15.9, "mean_absolute_difference_in_changes_between_members_as_percent_of_their_mean_size": 9.8}, "LDA against r²SCAN+rVV10": {"on_each_member's_sign": {"agree": 3, "disagree": 0}, "on_each_pair's_order": {"agree": 3, "disagree": 0}, "mean_difference": -0.323, "mean_absolute_difference_as_percent_of_the_mean_size": 21.7, "mean_absolute_difference_in_changes_between_members_as_percent_of_their_mean_size": 19.5}, "RPBE against r²SCAN+rVV10": {"on_each_member's_sign": {"agree": 3, "disagree": 0}, "on_each_pair's_order": {"agree": 3, "disagree": 0}, "mean_difference": -0.147, "mean_absolute_difference_as_percent_of_the_mean_size": 9.9, "mean_absolute_difference_in_changes_between_members_as_percent_of_their_mean_size": 9.8}, "TASK against r²SCAN+rVV10": {"on_each_member's_sign": {"agree": 3, "disagree": 0}, "on_each_pair's_order": {"agree": 3, "disagree": 0}, "mean_difference": 0.307, "mean_absolute_difference_as_percent_of_the_mean_size": 20.6, "mean_absolute_difference_in_changes_between_members_as_percent_of_their_mean_size": 36.6}}}, {"quantity": "the upward polarisation in the film's middle, as a share of the bulk's at the same strain, after relaxing from the upward state", "methods_and_checks": ["Each is a shorted, periodic stack at 0 K, relaxed in r²SCAN+rVV10 in VASP from one domain, with interfaces that the learned potential PET-MAD proposed. The other methods are single points on that structure. The electrodes are strained onto the film, by amounts and in cells that can differ between members. An alloy is one ordered arrangement. A stack with an electrode of pure Fe, Co or Ni has collinear spin, and any other has no spin, even if it's magnetic. The barriers' changes on switching also miss our mark. Eight are a mean of 0.7 eV (130%) from measured ones, which is worse than guessing no change. SrRuO₃'s screening length on BaTiO₃ is 2.1 and 3.4 times two measured ones. An electrode twice as thick moved two stacks' changes by 0.05 eV (14 and 10%). Faces of nearly the same energy can have very different barriers, and the search can miss a lower one. Between HfO₂, Hf₀.₅Zr₀.₅O₂ and ZrO₂ on one electrode, beyond the usual shift between those films, 30% of the barriers differed by over 0.25 eV (14% of their mean), and the worst by 2.5 eV, which can reverse the change on switching. So such a difference may come from the face that was found, and not from the film or electrode."], "members": [{"member": "HfO₂", "note": "Its cell has 26 Å², with an electrode strained by up to 7%.", "r²SCAN+rVV10": 1.03}, {"member": "Hf₀.₅Zr₀.₅O₂", "note": "Its cell has 26 Å², with an electrode strained by up to 7%.", "r²SCAN+rVV10": 1.03}, {"member": "ZrO₂", "note": "Its cell has 27 Å², with an electrode strained by up to 6%.", "r²SCAN+rVV10": 1.05}]}, {"quantity": "the top electrode's electron barrier with the polarisation pointing away from it, less that with it pointing towards it, in eV", "methods_and_checks": ["Each is a shorted, periodic stack at 0 K, relaxed in r²SCAN+rVV10 in VASP from one domain, with interfaces that the learned potential PET-MAD proposed. The other methods are single points on that structure. The electrodes are strained onto the film, by amounts and in cells that can differ between members. An alloy is one ordered arrangement. A stack with an electrode of pure Fe, Co or Ni has collinear spin, and any other has no spin, even if it's magnetic. A barrier is the distance from the Fermi level to the film's band edge, extrapolated to its outermost cations along the straight line of the electrostatic potential at its middle's atoms, whose slope is the field. In a polar (001) fluorite that line is fitted with a tail from each face, which falls to 31% a plane, so its field is the one that the middle would have without the faces' distortions. A cubic electrode on a perovskite starts from one registry in both polarities, and otherwise each polarity has its own lowest interfaces. A change in their bonding can outweigh the imperfect screening, and reverse the sign. The barriers' changes on switching also miss our mark. Eight are a mean of 0.7 eV (130%) from measured ones, which is worse than guessing no change. SrRuO₃'s screening length on BaTiO₃ is 2.1 and 3.4 times two measured ones. An electrode twice as thick moved two stacks' changes by 0.05 eV (14 and 10%). Faces of nearly the same energy can have very different barriers, and the search can miss a lower one. Between HfO₂, Hf₀.₅Zr₀.₅O₂ and ZrO₂ on one electrode, beyond the usual shift between those films, 30% of the barriers differed by over 0.25 eV (14% of their mean), and the worst by 2.5 eV, which can reverse the change on switching. So such a difference may come from the face that was found, and not from the film or electrode."], "members": [{"member": "HfO₂", "note": "Its cell has 26 Å², with an electrode strained by up to 7%.", "r²SCAN+rVV10": -0.2, "PBEsol": -0.19, "LDA": -0.21, "RPBE": -0.19, "TASK": -0.28}, {"member": "Hf₀.₅Zr₀.₅O₂", "note": "Its cell has 26 Å², with an electrode strained by up to 7%.", "r²SCAN+rVV10": -0.19, "PBEsol": -0.18, "LDA": -0.2, "RPBE": -0.18, "TASK": -0.24}, {"member": "ZrO₂", "note": "Its cell has 27 Å², with an electrode strained by up to 6%.", "r²SCAN+rVV10": -0.23, "PBEsol": -0.22, "LDA": -0.25, "RPBE": -0.23, "TASK": -0.3}], "agreement": {"margin": 0.05, "all methods": {"on_each_member's_sign": {"agree": 3, "disagree": 0}, "on_each_pair's_order": {"agree": 0, "disagree": 0, "too_close_to_tell": 3}}, "PBEsol against r²SCAN+rVV10": {"on_each_member's_sign": {"agree": 3, "disagree": 0}, "on_each_pair's_order": {"agree": 0, "disagree": 0, "too_close_to_tell": 3}, "mean_difference": 0.01, "mean_absolute_difference_as_percent_of_the_mean_size": 4.8, "mean_absolute_difference_in_changes_between_members_as_percent_of_their_mean_size": null}, "LDA against r²SCAN+rVV10": {"on_each_member's_sign": {"agree": 3, "disagree": 0}, "on_each_pair's_order": {"agree": 0, "disagree": 0, "too_close_to_tell": 3}, "mean_difference": -0.0133, "mean_absolute_difference_as_percent_of_the_mean_size": 6.5, "mean_absolute_difference_in_changes_between_members_as_percent_of_their_mean_size": null}, "RPBE against r²SCAN+rVV10": {"on_each_member's_sign": {"agree": 3, "disagree": 0}, "on_each_pair's_order": {"agree": 0, "disagree": 0, "too_close_to_tell": 3}, "mean_difference": 0.00667, "mean_absolute_difference_as_percent_of_the_mean_size": 3.2, "mean_absolute_difference_in_changes_between_members_as_percent_of_their_mean_size": null}, "TASK against r²SCAN+rVV10": {"on_each_member's_sign": {"agree": 3, "disagree": 0}, "on_each_pair's_order": {"agree": 0, "disagree": 0, "too_close_to_tell": 3}, "mean_difference": -0.0667, "mean_absolute_difference_as_percent_of_the_mean_size": 32.3, "mean_absolute_difference_in_changes_between_members_as_percent_of_their_mean_size": null}}}, {"quantity": "the top electrode's effective screening length, in Å", "methods_and_checks": ["Each is a shorted, periodic stack at 0 K, relaxed in r²SCAN+rVV10 in VASP from one domain, with interfaces that the learned potential PET-MAD proposed. The other methods are single points on that structure. The electrodes are strained onto the film, by amounts and in cells that can differ between members. An alloy is one ordered arrangement. A stack with an electrode of pure Fe, Co or Ni has collinear spin, and any other has no spin, even if it's magnetic. A barrier is the distance from the Fermi level to the film's band edge, extrapolated to its outermost cations along the straight line of the electrostatic potential at its middle's atoms, whose slope is the field. In a polar (001) fluorite that line is fitted with a tail from each face, which falls to 31% a plane, so its field is the one that the middle would have without the faces' distortions. The effective screening length is ε₀ times the barrier's change on switching, over the displacement field's. A cubic electrode on a perovskite starts from one registry in both polarities, and otherwise each polarity has its own lowest interfaces. A change in their bonding can outweigh the imperfect screening, and reverse the sign. The barriers' changes on switching also miss our mark. Eight are a mean of 0.7 eV (130%) from measured ones, which is worse than guessing no change. SrRuO₃'s screening length on BaTiO₃ is 2.1 and 3.4 times two measured ones. An electrode twice as thick moved two stacks' changes by 0.05 eV (14 and 10%). Faces of nearly the same energy can have very different barriers, and the search can miss a lower one. Between HfO₂, Hf₀.₅Zr₀.₅O₂ and ZrO₂ on one electrode, beyond the usual shift between those films, 30% of the barriers differed by over 0.25 eV (14% of their mean), and the worst by 2.5 eV, which can reverse the change on switching. So such a difference may come from the face that was found, and not from the film or electrode."], "members": [{"member": "HfO₂", "note": "Its cell has 26 Å², with an electrode strained by up to 7%.", "r²SCAN+rVV10": -0.016}, {"member": "Hf₀.₅Zr₀.₅O₂", "note": "Its cell has 26 Å², with an electrode strained by up to 7%.", "r²SCAN+rVV10": -0.014}, {"member": "ZrO₂", "note": "Its cell has 27 Å², with an electrode strained by up to 6%.", "r²SCAN+rVV10": -0.017}]}, {"quantity": "the field along the polarisation, in MV/cm", "methods_and_checks": ["Each is a shorted, periodic stack at 0 K, relaxed in r²SCAN+rVV10 in VASP from one domain, with interfaces that the learned potential PET-MAD proposed. The other methods are single points on that structure. The electrodes are strained onto the film, by amounts and in cells that can differ between members. An alloy is one ordered arrangement. A stack with an electrode of pure Fe, Co or Ni has collinear spin, and any other has no spin, even if it's magnetic. A barrier is the distance from the Fermi level to the film's band edge, extrapolated to its outermost cations along the straight line of the electrostatic potential at its middle's atoms, whose slope is the field. In a polar (001) fluorite that line is fitted with a tail from each face, which falls to 31% a plane, so its field is the one that the middle would have without the faces' distortions. A cubic electrode on a perovskite starts from one registry in both polarities, and otherwise each polarity has its own lowest interfaces. A change in their bonding can outweigh the imperfect screening, and reverse the sign. The barriers' changes on switching also miss our mark. Eight are a mean of 0.7 eV (130%) from measured ones, which is worse than guessing no change. SrRuO₃'s screening length on BaTiO₃ is 2.1 and 3.4 times two measured ones. An electrode twice as thick moved two stacks' changes by 0.05 eV (14 and 10%). Faces of nearly the same energy can have very different barriers, and the search can miss a lower one. Between HfO₂, Hf₀.₅Zr₀.₅O₂ and ZrO₂ on one electrode, beyond the usual shift between those films, 30% of the barriers differed by over 0.25 eV (14% of their mean), and the worst by 2.5 eV, which can reverse the change on switching. So such a difference may come from the face that was found, and not from the film or electrode."], "members": [{"member": "HfO₂", "note": "Its cell has 26 Å², with an electrode strained by up to 7%.", "r²SCAN+rVV10": 1.14, "PBEsol": 1.1, "LDA": 1.23, "RPBE": 1.07, "TASK": 1.62}, {"member": "Hf₀.₅Zr₀.₅O₂", "note": "Its cell has 26 Å², with an electrode strained by up to 7%.", "r²SCAN+rVV10": 1.05, "PBEsol": 1.03, "LDA": 1.16, "RPBE": 1.01, "TASK": 1.38}, {"member": "ZrO₂", "note": "Its cell has 27 Å², with an electrode strained by up to 6%.", "r²SCAN+rVV10": 1.28, "PBEsol": 1.26, "LDA": 1.41, "RPBE": 1.29, "TASK": 1.68}], "agreement": {"margin": 0.3, "all methods": {"on_each_member's_sign": {"agree": 3, "disagree": 0}, "on_each_pair's_order": {"agree": 0, "disagree": 0, "too_close_to_tell": 3}}, "PBEsol against r²SCAN+rVV10": {"on_each_member's_sign": {"agree": 3, "disagree": 0}, "on_each_pair's_order": {"agree": 0, "disagree": 0, "too_close_to_tell": 3}, "mean_difference": -0.0267, "mean_absolute_difference_as_percent_of_the_mean_size": 2.3, "mean_absolute_difference_in_changes_between_members_as_percent_of_their_mean_size": null}, "LDA against r²SCAN+rVV10": {"on_each_member's_sign": {"agree": 3, "disagree": 0}, "on_each_pair's_order": {"agree": 0, "disagree": 0, "too_close_to_tell": 3}, "mean_difference": 0.11, "mean_absolute_difference_as_percent_of_the_mean_size": 9.5, "mean_absolute_difference_in_changes_between_members_as_percent_of_their_mean_size": null}, "RPBE against r²SCAN+rVV10": {"on_each_member's_sign": {"agree": 3, "disagree": 0}, "on_each_pair's_order": {"agree": 0, "disagree": 0, "too_close_to_tell": 3}, "mean_difference": -0.0333, "mean_absolute_difference_as_percent_of_the_mean_size": 3.5, "mean_absolute_difference_in_changes_between_members_as_percent_of_their_mean_size": null}, "TASK against r²SCAN+rVV10": {"on_each_member's_sign": {"agree": 3, "disagree": 0}, "on_each_pair's_order": {"agree": 0, "disagree": 0, "too_close_to_tell": 3}, "mean_difference": 0.403, "mean_absolute_difference_as_percent_of_the_mean_size": 34.9, "mean_absolute_difference_in_changes_between_members_as_percent_of_their_mean_size": null}}}]}